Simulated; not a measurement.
{"formula": "TeO2", "space_group": "P4_12_12", "property": "point defect", "of": {"defect": "S on O's site"}, "method": {"name": "r²SCAN supercell at one k-point, searched from several starting structures in PBEsol, corrected for its size, and set against HSE06's band edges, with the energies of the states that are stable or nearly so from a larger supercell of 96 atoms", "program": "VASP 6.6.1, with our DFT code for the band edges and the permittivity, and pydefect 0.10.1 for the correction", "known_error": "This sort of defect wasn't checked systematically, but donors' levels deeper than 0.1 eV were 0.4 eV from measured ones on average, and anion vacancies' 0.6 eV; formation energies were 0.5 eV off for Schottky and Frenkel pairs, nearly all in halides, and a like calculation of neutral oxygen vacancies was 0.8 eV off; those tests had no larger supercell."}, "notes": ["Charges from +4 to −2 were calculated, in a supercell of 48 atoms whose images lie 9.7 Å apart. There, at one mean-value k-point, away from Γ, VASP relaxed 39 defect structures with PBEsol, and then, with r²SCAN, the best at each charge that the defect held. A relaxation stops, often at its first step in the second functional, once it is predicted to gain under 4 meV more in the first or 8 meV in the second, and that gain is counted. One that runs out of steps may have up to 50 meV left. The size correction (after Kumagai and Oba) uses a static permittivity of 20 to 24 by axis.", "The remaining notes are on the crystal's structure and ground state.", "The gap in r²SCAN is typically 20 to 30% too narrow, by our tests."], "caution": "Some of these results are doubtful; see the notes after them.", "values": {"host_band_gap_eV": 4.16, "stable_charges": [4, 0, -2], "further_charges_may_be_stable": true, "transition_levels": [{"charges": "+4/0", "above_valence_band_eV": 1.38, "below_conduction_band_eV": 2.78}, {"charges": "0/-2", "above_valence_band_eV": 3.25, "below_conduction_band_eV": 0.91}], "formation_energy_with_fermi_level_at_valence_band_top_eV": {"+4": -3.3, "+2": -0.44, "0": 2.21, "-1": 6.03, "-2": 8.71}, "formation_energy_with_fermi_level_in_mid_gap_eV": 2.21, "growth_for_these_energies": {"favours_the_defect": "most", "chemical_potentials_from_elements_at_0_K_eV": {"S": -1.05, "O": -1.58}, "in_equilibrium_with": ["elemental Te", "solid Te₂SO₇ from the Materials Project"]}}, "structure": {"cell": {"a": 4.845, "c": 7.704}, "sites": [["Te", "4a", 0.0299, 0.0299, 0], ["O", "8b", 0.1388, 0.262, 0.184]], "relaxed_in": "r²SCAN", "starting_structure": "a measured one from the Crystallography Open Database"}, "ground_state": {"method": "r²SCAN", "program": "our DFT code", "energy_above_hull_meV_per_atom": 0, "magnetic_order": "none"}, "notes_on_the_results": {"notes": ["Aligned by the mean electrostatic potential, HSE06's valence-band top lies 0.50 eV below r²SCAN's, and its conduction-band bottom 0.25 eV above r²SCAN's, whose gap is 3.41 eV with the supercell's settings. These values leave out spin–orbit coupling, which narrows the ground state's gap by 0.09 eV. Unless it is said below, a deep level stays put while those edges move, so its depth changes by that edge's shift.", "With r²SCAN, VASP also relaxed the states that are stable or nearly so in a larger supercell, of 96 atoms whose images lie 12.4 Å apart, and corrected them likewise. That changed their energies by +0.40 eV at +4, +0.44 eV at +3, +0.28 eV at +2, +0.02 eV at +1, −0.03 eV at 0, −0.03 eV at −1 and +0.10 eV at −2. The results include those changes, while the structures and any other state's energy are the first cell's. Counting from the valence-band top, the first cell alone gave (+4/0) at 1.49 eV; (0/−2) at 3.19 eV.", "The level (+4/0) is where those two charges cross, but the charge +3 may be stable between them, since its electron might trap itself in so polar a crystal, and no distortion that would trap it was calculated. Whatever that state's energy, the charges +4 and +2 cross 1.43 eV above the valence-band top and 2.72 eV below the conduction-band bottom. The charge of 0 may not be stable at all, since the state at a charge of +3 may lie lower. The level (0/−2) takes more than one electron at once (negative U), and there the charge −1 lies 0.57 eV higher.", "At a charge of 0, it has 3 Te at 2.34 to 2.82 Å and 2 O at 2.75 to 2.81 Å, where O had 3 Te at 1.88 to 2.93 Å and 2 O at 2.70 Å, and lies 0.4 Å off the site. At a charge of −2, it has 3 Te at 2.37 to 2.85 Å and 1 O at 2.81 Å, where O had 3 Te at 1.88 to 2.93 Å and 1 O at 2.70 Å, and lies 0.4 Å off the site, and one O atom has moved 1.2 Å off its site. At a charge of +4, it has 2 O at 1.56 to 1.65 Å, where O had 2 Te at 1.88 to 2.13 Å, and lies 1.0 Å off the site, and one Te atom has moved 1.0 Å away from the defect's site.", "At a charge of +2 it or the atoms near it can rearrange, but the best such structure that was found misses being stable by 0.11 eV where it comes nearest: it has 1 O at 1.66 Å, where O had 2 Te at 1.88 to 2.13 Å, and lies 0.9 Å off the site, and one Te atom has moved 0.8 Å away from the defect's site.", "At a charge of +3 at least one starting structure didn't settle, or rearranged the whole cell, and is left out.", "These further numbers aren't settled. A state at a charge of +3 isn't counted, since this method can't put a further, loosely held hole on the same footing as the trapped first one. If it is counted, then by r²SCAN's own states, at +4, +3, +2, +1, 0, −1 and −2, without the trapped one, (+4/0) lies 1.38 eV above the valence-band top, and the metastable (+4/+3) lies 1.98 eV above the valence-band top. The distortion that traps the hole costs 0.64 eV, so that its light would peak at 2.70 eV.", "With the Fermi level at the valence-band top, the formation energy is 1.39 eV at a charge of +1. By these runs that charge is never stable.", "O₂ is taken as no richer than at 1000 K and 1 bar, and all else is at 0 K. With the Fermi level less than 0.83 eV above the valence-band top its energy is below zero, so it would form until it had pushed the Fermi level back.", "No charge more positive than +4 was calculated, though it may reach one, so a level may be missing, and the formation energy too high. An electron that might trap itself beside it wasn't sought. Only the nearest neighbours are listed, so longer bonds may be left out. HSE06 often makes so wide a gap too narrow, by a few tenths of an eV or, in the widest, by over 2 eV, so levels may lie further from one edge or both than is given, and one just inside the true gap may be missed. The edges' error also passes into the formation energies of charged states, and of those with a shallow or localised carrier.", "Another form of this crystal is 1 meV per atom lower, so this one may be unstable to a distortion that this supercell can't hold."]}, "run_times": {"this_property": ["Our DFT code, r²SCAN single point (12 atoms, 75 k-points): 4 s on 4 vCPUs (AMD EPYC).", "Our DFT code, HSE06 single point with band energies (12 atoms, 32 k-points, bands at 2 k-points): 31 s on 16 vCPUs (Intel Xeon).", "Our DFT code, r²SCAN single point with band energies (12 atoms, 108 k-points, bands at 4 k-points): 9 s on 4 vCPUs (Intel Xeon).", "Our DFT code, r²SCAN DFPT Γ-point phonons, permittivity and Born charges with their ground state (12 atoms, 75 k-points, 75-point k-mesh for the density and further k-points of its own for the field's response): 18 s on 16 vCPUs (AMD EPYC).", "pydefect, finite-size charge corrections, 52 runs: 2 to 4 s each on 4 vCPUs, summing to 1.9 min.", "Its runs, timed or not, include those on the perfect crystal, and any on an element, but not those behind its hull of competing phases."]}}